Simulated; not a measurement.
{"formula": "BiInTaO6", "space_group": "P4_2nm", "property": "electric field gradients and quadrupole couplings", "method": {"name": "r²SCAN", "program": "dft", "known_error": "In our tests on 74 crystals, 83 quadrupole couplings of various elements lay typically 10% from the measured ones, and within 25% four times in five, though small ones can be far off."}, "notes": ["The gradients are for atoms at rest. Vzz is the tensor's principal value of largest size. A coupling is the size of eQVzz/h, for the isotope's tabulated quadrupole moment Q (Stone, IAEA, INDC(NDS)-0833, 2021, and for Bi arXiv:2503.19488). A site's number counts its element's sites in the structure's order. The gradients are calculated with harder PAW data than usual, which can change the gradients at elements other than Bi by about a tenth.", "Spin–orbit coupling is left out, which can move the gradients at and beside Bi, In and Ta. In our tests it moved some heavy elements' by next to nothing, and Bi's in Bi₂Se₃ by over half."], "caution": "Some of these results are doubtful; see the notes after them.", "structure": {"cell": {"a": 4.886, "c": 9.988}, "sites": [["Bi", "2a", 0, 0, 0], ["In", "2a", 0, 0, 0.3275], ["Ta", "2a", 0, 0, 0.667], ["O", "4c", 0.1814, 0.1814, 0.5045], ["O", "4c", 0.1923, 0.1923, 0.8088], ["O", "4c", 0.2103, 0.2103, 0.1648]], "relaxed_in": "r²SCAN", "starting_structure": "a calculated one from the Alexandria database"}, "values": {"sites": {"Bi": {"Vzz_1e21_V_per_m2": -11.7, "asymmetry": 0.93, "Vzz_axis": "at right angles to c (towards a neighbouring O)", "isotope": "209Bi", "quadrupole_coupling_size_MHz": 119, "highest_NQR_line_MHz": 18.4}, "In": {"Vzz_1e21_V_per_m2": 7.25, "asymmetry": 0.09, "isotope": "115In", "quadrupole_coupling_size_MHz": 135, "highest_NQR_line_MHz": 22.5}, "Ta": {"Vzz_1e21_V_per_m2": -13.4, "asymmetry": 1.0, "isotope": "181Ta", "quadrupole_coupling_size_MHz": 1028, "highest_NQR_line_MHz": 197}, "O1": {"Vzz_1e21_V_per_m2": 8.72, "asymmetry": 0.78, "isotope": "17O", "quadrupole_coupling_size_MHz": 5.4, "highest_NQR_line_MHz": 1.48}, "O2": {"Vzz_1e21_V_per_m2": -5.5, "asymmetry": 0.67, "isotope": "17O", "quadrupole_coupling_size_MHz": 3.4, "highest_NQR_line_MHz": 0.95}, "O3": {"Vzz_1e21_V_per_m2": -7.09, "asymmetry": 0.59, "isotope": "17O", "quadrupole_coupling_size_MHz": 4.39, "highest_NQR_line_MHz": 1.24}}}, "ground_state": {"method": "r²SCAN", "program": "dft", "energy_above_hull_meV_per_atom": 99, "magnetic_order": "none"}, "notes_on_the_results": {"notes": ["By Löwdin's projections, Bi's p orbital along the axis of Vzz holds 0.53 electrons, and the two across it 0.51 each on average. These counts move charge from anions to cations, so they compare only between sites with like neighbours, and to about 0.03 electron. In our tests an imbalance of under 0.2 electron followed the gradient poorly.", "At In, Ta, O1, O2 and O3, a coarser mesh of k-points may change the gradient by up to a quarter, or by 0.04 × 10²¹ V/m² where it is small.", "Where the asymmetry is near 1, Vzz's sign and axis say little.", "The remaining notes are on the crystal's structure and ground state.", "By the formula's charges, its Bi has a partly filled s shell, so in the real crystal those ions may split into two valences and open a gap. In our tests BaBiO₃, SrBiO₃ and BiO₂ were metals with one Bi site, but had gaps in lower forms with two."]}, "run_times": {"this_property": ["r²SCAN single point with electric field gradients (18 atoms, 810 k-points, 800 eV cutoff): 48 s on 16 vCPUs (AMD EPYC).", "r²SCAN single point with electric field gradients (18 atoms, 384 k-points, 800 eV cutoff): 1.8 min on 4 vCPUs (AMD EPYC).", "r²SCAN single point (18 atoms, 384 k-points): 50 s on 4 vCPUs (AMD EPYC).", "Together these used 23 vCPU-minutes."]}}